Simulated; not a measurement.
{"series": "Reduction of W(VI) with 2 × fluoride, at a net charge of q, to W(V), with a proton for each electron", "what_changes": "the net charge q, by protons", "about": "These values are gathered from the members' own records, and the series may have further members that aren't given here. A pair of members is compared in the methods that have both. The methods disagree on it if two put it in opposite orders, each by more than any stated margin, and it's otherwise too close to tell if one is within that margin. Signs are counted likewise. A percentage is null where the mean size is within the margin. Agreement between methods doesn't show that they're right.", "quantities": [{"quantity": "standard potential against the hydrogen electrode, in V, with 12 outer waters", "methods_and_checks": ["Single points in def2-TZVPD and SMD water, with any CCSD(T) in a local approximation (DLPNO) and near its basis limit, on B3LYP-D4's structures and vibrations of the lowest forms that a learned potential proposed, at 25 °C. Any CCSD(T) has ωB97M-V's outer waters. All methods share their arrangements, which scatter by about 6 kJ/mol a solute, so small differences between members may be chance. Against 76 potentials that were measured, or follow from measured constants, ωB97M-V's values with 12 outer waters were 0.20 V off on average (34% of their mean size), with a mean error of +0.12. The other methods' average misses were: PBE0-D3(BJ) 0.19, r²SCAN-D4 0.31, CCSD(T) 0.08 (on 12). Between like-charged cases that differ only in the ion or the ligand, the 104 changes were off by 35% of their measured mean size, and 96% of the 83 of 0.2 V or more had the right sign. Within one oxidation state, the 46 changes were off by 14% of their measured mean size, and 100% of the 35 of 0.2 V or more had the right sign. The check of ωB97M-V, whose marks were 0.3 V, 50% and 85%, was passed."], "members": [{"member": "q = 0", "note": "[WO₂F₂(H₂O)₂] + H⁺ + e⁻ ⇌ [WOF₂(OH)(H₂O)₂].", "ωB97M-V": -0.39, "PBE0-D3(BJ)": -0.55, "r²SCAN-D4": -0.84}, {"member": "q = −1", "note": "[WO₂F₂(OH)(H₂O)]⁻ + H⁺ + e⁻ ⇌ [WOF₂(OH)₂]⁻ + H₂O.", "ωB97M-V": -0.57, "PBE0-D3(BJ)": -0.55, "r²SCAN-D4": -0.92}, {"member": "q = −2", "note": "[WO₂F₂(OH)₂]²⁻ + H⁺ + e⁻ ⇌ [WOF₂(OH)₃]²⁻. Its record lists a doubt.", "ωB97M-V": -0.34, "PBE0-D3(BJ)": -0.44, "r²SCAN-D4": -0.75}], "agreement": {"margin": 0.05, "all methods": {"on_each_member's_sign": {"agree": 3, "disagree": 0}, "on_each_pair's_order": {"agree": 1, "disagree": 0, "too_close_to_tell": 2}}, "PBE0-D3(BJ) against ωB97M-V": {"on_each_member's_sign": {"agree": 3, "disagree": 0}, "on_each_pair's_order": {"agree": 1, "disagree": 0, "too_close_to_tell": 2}, "mean_difference": -0.08, "mean_absolute_difference_as_percent_of_the_mean_size": 21.5, "mean_absolute_difference_in_changes_between_members_as_percent_of_their_mean_size": 78.3}, "r²SCAN-D4 against ωB97M-V": {"on_each_member's_sign": {"agree": 3, "disagree": 0}, "on_each_pair's_order": {"agree": 2, "disagree": 0, "too_close_to_tell": 1}, "mean_difference": -0.403, "mean_absolute_difference_as_percent_of_the_mean_size": 93.1, "mean_absolute_difference_in_changes_between_members_as_percent_of_their_mean_size": 43.5}}}, {"quantity": "standard potential against the hydrogen electrode, in V, with no outer waters", "methods_and_checks": ["Single points in def2-TZVPD and SMD water, with any CCSD(T) in a local approximation (DLPNO) and near its basis limit, on B3LYP-D4's structures and vibrations of the lowest forms that a learned potential proposed, at 25 °C. Each species' form was chosen by ωB97M-V, allowing for outer waters, and so needn't be its lowest without them, or in another method. Against 76 potentials that were measured, or follow from measured constants, ωB97M-V's values with no outer waters were 0.47 V off on average (83% of their mean size), with a mean error of +0.43. The other methods' average misses were: PBE0-D3(BJ) 0.36, r²SCAN-D4 0.27, LC-ωPBE-D3(BJ) 0.44, CCSD(T) 0.29 (on 12). Between like-charged cases that differ only in the ion or the ligand, the 104 changes were off by 29% of their measured mean size, and 99% of the 83 of 0.2 V or more had the right sign. Within one oxidation state, the 46 changes were off by 18% of their measured mean size, and 100% of the 35 of 0.2 V or more had the right sign. The check of ωB97M-V, whose marks were 0.3 V, 50% and 85%, was missed."], "members": [{"member": "q = 0", "note": "[WO₂F₂(H₂O)₂] + H⁺ + e⁻ ⇌ [WOF₂(OH)(H₂O)₂].", "ωB97M-V": -0.43, "PBE0-D3(BJ)": -0.54, "r²SCAN-D4": -0.84, "LC-ωPBE-D3(BJ)": -0.35}, {"member": "q = −1", "note": "[WO₂F₂(OH)(H₂O)]⁻ + H⁺ + e⁻ ⇌ [WOF₂(OH)₂]⁻ + H₂O.", "ωB97M-V": -0.44, "PBE0-D3(BJ)": -0.49, "r²SCAN-D4": -0.84, "LC-ωPBE-D3(BJ)": -0.34}, {"member": "q = −2", "note": "[WO₂F₂(OH)₂]²⁻ + H⁺ + e⁻ ⇌ [WOF₂(OH)₃]²⁻. Its record lists a doubt.", "ωB97M-V": -0.49, "PBE0-D3(BJ)": -0.61, "r²SCAN-D4": -0.91, "LC-ωPBE-D3(BJ)": -0.42}], "agreement": {"margin": 0.05, "all methods": {"on_each_member's_sign": {"agree": 3, "disagree": 0}, "on_each_pair's_order": {"agree": 1, "disagree": 0, "too_close_to_tell": 2}}, "PBE0-D3(BJ) against ωB97M-V": {"on_each_member's_sign": {"agree": 3, "disagree": 0}, "on_each_pair's_order": {"agree": 1, "disagree": 0, "too_close_to_tell": 2}, "mean_difference": -0.0933, "mean_absolute_difference_as_percent_of_the_mean_size": 20.6, "mean_absolute_difference_in_changes_between_members_as_percent_of_their_mean_size": null}, "r²SCAN-D4 against ωB97M-V": {"on_each_member's_sign": {"agree": 3, "disagree": 0}, "on_each_pair's_order": {"agree": 1, "disagree": 0, "too_close_to_tell": 2}, "mean_difference": -0.41, "mean_absolute_difference_as_percent_of_the_mean_size": 90.4, "mean_absolute_difference_in_changes_between_members_as_percent_of_their_mean_size": null}, "LC-ωPBE-D3(BJ) against ωB97M-V": {"on_each_member's_sign": {"agree": 3, "disagree": 0}, "on_each_pair's_order": {"agree": 1, "disagree": 0, "too_close_to_tell": 2}, "mean_difference": 0.0833, "mean_absolute_difference_as_percent_of_the_mean_size": 18.4, "mean_absolute_difference_in_changes_between_members_as_percent_of_their_mean_size": null}}}]}